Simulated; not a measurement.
{"material": "amorphous In₇₅Sn₁₅Hf₁₀ oxide", "family": "amorphous oxide semiconductors", "design": {"base": "In", "second": "Sn", "second_percent": 15, "third": "Hf", "third_percent": 10, "fourth": null, "fourth_percent": 0}, "nominal_atomic_percent": {"Hf": 3.81, "In": 28.57, "O": 61.9, "Sn": 5.71}, "method": "One cell of this glass, which learned potentials quenched from the melt and DFT then relaxed. One cell's values scatter about the glass's. Springs kept the hot anions from pairing. So fast a quench leaves more disorder than a real glass has, and the composition may really crystallise or unmix. VASP then calculated the cells in r²SCAN+rVV10 at one k-point, without spin. A cell counts as relaxed if no force is over 0.15 eV/Å. A learned potential proposes how the ions follow a strain or a field, and directions in which it slides are pinned. That can leave one cell's modulus a fifth too high. The moduli are Voigt's averages, an upper bound. Neighbours are counted within 1.32 times the cation's usual distance to its three nearest anions, and their means are over the cations. The mean bond length averages each kind of bond's median. The formation energy is from the elements' crystals and molecules, whose runs had their own cutoff and k-meshes, with no correction. The electrons' responses are plain r²SCAN's. ε∞ is from our DFT code, by perturbation theory on a 3×3×3 mesh, with the cells as VASP had relaxed them. The ions' part of κ is VASP's, with Born charges from a finite field at one k-point. The spectrum is VASP's, of independent electrons on a 3×3×3 mesh, with the empty bands raised by HSE06's shift. Tauc's line is fitted where α is 30,000 to 200,000 per cm, and no gap is given where it ends well below the cells' lowest transitions. The index is at 633 nm, from our DFT code's ε∞, with that spectrum's dispersion.", "check_against_measurements": {"summary": "Against measurements on dense films and bulk glasses of oxides and oxynitrides, this method's mean error, and its root-mean-square error in a change, were: density 1% low and 5% (45 cases); Young's modulus 18% low and 21% (29 cases); index 1% high and 3% (34 cases); dielectric constant κ 3% low and 37% (76 cases); Tauc gap 13% low and 23% (31 cases, and 1 with no value). Over amorphous materials of all sorts, they were 1% high and 2% for 50 bond lengths, and 1% high and 13% for 53 coordination numbers. No formation energy or thermal conductivity was compared. Those cases had ε∞ from VASP's finite field at one k-point, so the index and κ with our DFT code's ε∞ haven't been compared with measurements.", "properties": {"density": {"bar": "met", "least_change_taken_as_resolved": "12%"}, "Young's modulus": {"bar": "missed, with an error in a change of 21% (23% among films), against a bar of 11% and 64% for predicting no change", "least_change_taken_as_resolved": "26%"}, "refractive index": {"bar": "missed, with an error in a change of 4.1% among films, against a bar of 3.5% and 19% for predicting no change", "least_change_taken_as_resolved": "7%"}, "dielectric constant κ": {"bar": "missed, with an error in a change of 37% (45% among films), against a bar of 15% and 90% for predicting no change", "least_change_taken_as_resolved": "57%"}, "mean bond length": {"bar": "missed, with an error in a change of 2.7% among films, against a bar of 2% and 22% for predicting no change", "least_change_taken_as_resolved": "4%"}, "mean coordination number": {"bar": "missed, with an error in a change of 13% (15% among films), against a bar of 10% and 69% for predicting no change", "least_change_taken_as_resolved": "17%"}}}, "atoms_in_the_cell": {"Hf": 4, "In": 28, "O": 62, "Sn": 6}, "density_g_per_cm3": 6.984, "youngs_modulus_gpa": 99.963, "mean_coordination": 5.632, "mean_bond_length_angstrom": 2.124, "formation_energy_ev_per_atom": -1.991, "static_dielectric_constant": 15.147, "refractive_index": 2.141, "bulk_modulus_gpa": 109.29, "shear_modulus_gpa": 37.09, "electronic_dielectric_constant": 4.353, "hse06_gap_between_levels_at_gamma_ev": 2.49, "failures": [], "structure_from_the_learned_potential": {"cubic_cell_side_angstrom": 11.057, "positions_angstrom": {"Hf": [[5.74, 0.601, 2.496], [6.995, 3.51, 0.863], [5.364, 2.876, 5.844], [0.626, 1.06, 7.309]], "In": [[2.489, 6.131, 3.914], [8.019, 2.547, 3.577], [6.169, 10.718, 5.817], [6.545, 6.858, 0.617], [3.193, 4.673, 6.629], [0.003, 9.403, 8.872], [7.394, 8.462, 8.872], [9.469, 5.383, 9.978], [6.225, 4.803, 8.927], [9.59, 5.66, 2.991], [3.783, 5.022, 0.52], [6.322, 0.999, 9.703], [2.861, 0.987, 4.709], [0.486, 6.583, 6.806], [7.81, 9.189, 3.355], [4.083, 8.799, 2.979], [0.666, 8.904, 3.832], [9.92, 1.717, 10.487], [2.752, 9.022, 6.41], [1.979, 0.425, 1.395], [9.946, 0.323, 2.554], [5.648, 7.406, 6.072], [5.939, 5.404, 3.57], [1.457, 3.988, 9.595], [1.496, 3.349, 1.896], [8.524, 5.846, 6.598], [1.662, 7.82, 0.591], [3.136, 6.994, 8.991]], "O": [[2.661, 9.96, 4.423], [10.575, 7.512, 2.765], [0.178, 4.297, 3.099], [8.508, 2.265, 0.897], [8.126, 7.728, 10.621], [3.426, 2.371, 6.294], [4.519, 7.025, 4.081], [1.058, 1.756, 5.384], [6.857, 6.766, 7.845], [6.956, 6.058, 5.21], [11.023, 0.432, 9.194], [3.804, 10.565, 1.603], [6.109, 0.162, 0.594], [9.781, 9.873, 4.227], [2.847, 4.912, 2.363], [2.613, 1.807, 2.811], [2.613, 3.32, 0.107], [1.92, 2.283, 8.437], [10.015, 6.043, 0.788], [5.779, 9.837, 3.527], [5.639, 1.259, 7.495], [4.097, 0.598, 9.879], [6.041, 2.579, 2.434], [0.625, 10.19, 2.199], [1.499, 8.17, 7.988], [7.397, 8.959, 5.497], [9.835, 7.556, 5.939], [7.342, 2.775, 5.537], [8.865, 9.829, 1.563], [2.497, 11.047, 7.132], [2.276, 7.836, 2.522], [5.072, 1.114, 4.643], [7.854, 4.462, 2.734], [11.017, 8.567, 10.788], [7.638, 0.491, 3.192], [5.141, 8.305, 1.07], [9.991, 6.101, 8.162], [1.871, 5.338, 8.108], [3.022, 8.785, 10.285], [7.858, 7.305, 2.34], [10.563, 3.62, 9.976], [1.453, 4.871, 5.448], [3.817, 6.773, 6.98], [7.927, 4.088, 7.862], [9.622, 4.819, 5.08], [0.281, 1.59, 1.061], [5.908, 3.015, 10.315], [9.946, 1.986, 3.831], [8.13, 0.299, 6.419], [4.821, 9.289, 6.486], [0.032, 10.269, 6.732], [8.267, 1.442, 9.114], [4.572, 4.324, 4.784], [9.099, 9.258, 8.18], [4.926, 3.947, 7.569], [4.868, 6.068, 10.016], [1.599, 7.589, 5.225], [10.263, 2.512, 6.865], [5.984, 9.834, 9.332], [2.117, 6.058, 10.671], [7.524, 5.1, 10.66], [5.622, 5.19, 1.526]], "Sn": [[3.651, 1.318, 8.087], [9.53, 8.019, 1.04], [8.335, 2.183, 7.245], [4.657, 9.846, 10.878], [11.008, 3.376, 4.932], [9.271, 9.536, 6.174]]}}, "structure_relaxed_by_dft": {"cubic_cell_side_angstrom": 11.023, "positions_angstrom": {"Hf": [[5.701, 0.613, 2.527], [6.985, 3.51, 0.85], [5.542, 2.863, 6.089], [0.665, 1.099, 7.292]], "In": [[2.415, 6.097, 3.935], [8.079, 2.509, 3.434], [6.127, 10.639, 5.801], [6.514, 6.851, 0.567], [3.126, 4.56, 6.695], [0.036, 9.432, 8.846], [7.353, 8.411, 8.76], [9.423, 5.518, 9.953], [6.067, 4.748, 8.926], [9.541, 5.687, 2.986], [3.747, 5.061, 0.586], [6.331, 0.976, 9.684], [2.926, 1.059, 4.682], [0.478, 6.567, 6.811], [7.805, 9.206, 3.323], [4.086, 8.74, 2.988], [0.716, 8.905, 3.802], [9.891, 1.778, 10.458], [2.666, 9.15, 6.419], [2.048, 0.453, 1.292], [10.018, 0.304, 2.459], [5.551, 7.3, 6.006], [5.871, 5.292, 3.558], [1.391, 4.078, 9.626], [1.506, 3.349, 1.927], [8.437, 5.87, 6.444], [1.63, 7.925, 0.637], [3.11, 7.01, 8.992]], "O": [[2.614, 9.994, 4.423], [10.542, 7.535, 2.756], [0.246, 4.398, 3.111], [8.502, 2.235, 0.958], [8.134, 7.644, 10.5], [3.505, 2.388, 6.218], [4.464, 6.948, 4.074], [1.098, 1.8, 5.385], [6.831, 6.662, 7.773], [7.006, 6.208, 4.996], [10.969, 0.482, 9.164], [3.832, 10.535, 1.652], [6.112, 0.145, 0.607], [9.829, 9.892, 4.183], [2.985, 4.792, 2.503], [2.626, 1.791, 2.766], [2.589, 3.358, 0.121], [1.847, 2.424, 8.382], [9.981, 6.034, 0.812], [5.751, 9.796, 3.546], [5.647, 1.179, 7.512], [4.04, 0.64, 9.906], [6.01, 2.587, 2.402], [0.73, 10.068, 2.017], [1.515, 8.174, 7.976], [7.415, 8.929, 5.463], [9.839, 7.512, 5.871], [7.371, 2.454, 5.349], [8.882, 9.846, 1.488], [2.531, 0.103, 7.242], [2.286, 7.77, 2.543], [5.119, 1.132, 4.652], [7.847, 4.463, 2.676], [10.947, 8.462, 10.671], [7.62, 0.445, 3.145], [5.106, 8.27, 1.061], [9.861, 5.822, 7.999], [1.793, 5.403, 8.127], [2.987, 8.835, 10.275], [7.843, 7.352, 2.256], [10.465, 3.702, 10.005], [1.414, 4.848, 5.485], [3.904, 6.552, 7.075], [7.197, 3.819, 7.38], [9.505, 4.729, 5.009], [0.314, 1.594, 1.034], [5.88, 2.954, 10.326], [10.029, 1.987, 3.715], [8.12, 0.173, 6.51], [4.761, 9.189, 6.453], [0.098, 10.242, 6.704], [8.25, 1.568, 9.091], [4.783, 4.393, 5.111], [9.135, 9.097, 8.124], [4.544, 3.622, 7.987], [4.847, 6.104, 10.03], [1.621, 7.594, 5.251], [10.21, 2.526, 6.831], [5.98, 9.789, 9.315], [2.105, 6.112, 10.723], [7.483, 5.047, 10.532], [5.63, 5.177, 1.502]], "Sn": [[3.662, 1.556, 8.164], [9.489, 8.015, 1.014], [8.311, 2.077, 7.149], [4.651, 9.843, 10.862], [10.98, 3.381, 4.905], [9.293, 9.488, 6.128]]}}, "run_times": ["melt and quench on the learned potential PET-MAD-S 1.6, 2 runs (97 atoms): 17,108 to 18,679 s each on 4 vCPUs (AMD EPYC).", "r²SCAN response to a field in our DFT code, 4 runs (97 to 100 atoms): 31 to 41 s each on one H100."]}